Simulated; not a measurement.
{"formula": "PrTbYb2S6", "space_group": "P2_1/m", "property": "magnetic ground state among collinear orders", "method": {"name": "r²SCAN+rVV10", "program": "our DFT code", "known_error": "On compounds of Ce, Yb and the actinides in our tests, it told rightly whether a magnet has a net moment or is an antiferromagnet in 29 of 41, and gave moments to 30 of 43 that have no magnetic order."}, "notes": ["The moments are spins alone, and a site's is that within a sphere whose radius is about 0.4 of its atom's shortest bond.", "A label such as Yb1 counts that element's sites, in the structure's order.", "Pr and Tb are calculated as trivalent, with their 4f electrons held in the core, so those moments and levels are left out. Their PAW files are pslibrary's, regenerated with an added f projector that was set by agreement with VASP.", "r²SCAN binds trivalent Yb too weakly, by about 0.6 eV for each Yb atom beyond its usual error, and divalent YbCl₂ by 0.4, in our tests against measurement. It also puts Yb's filled 4f levels too high, which narrows the gap of a compound of divalent Yb or closes it.", "r²SCAN+rVV10 can give a metal moments that are too large, or that the real one lacks, and can choose the wrong order."], "caution": "Some of these results are doubtful; see the notes after them.", "structure": {"cell": {"a": 10.901, "b": 3.971, "c": 11.274, "beta": 108.56}, "sites": [["Pr", "2e", 0.0537, 0.25, 0.1983], ["Tb", "2e", 0.681, 0.25, 0.0042], ["Yb", "2e", 0.161, 0.25, 0.584], ["Yb", "2e", 0.4451, 0.25, 0.3358], ["S", "2e", 0.1175, 0.25, 0.9613], ["S", "2e", 0.393, 0.25, 0.555], ["S", "2e", 0.4792, 0.25, 0.114], ["S", "2e", 0.7312, 0.25, 0.77], ["S", "2e", 0.8056, 0.25, 0.256], ["S", "2e", 0.9179, 0.25, 0.5941]], "relaxed_in": "r²SCAN+rVV10", "starting_structure": "a calculated one from the Materials Project"}, "values": {"magnetic_order_without_the_4f_moments_of_Pr_and_Tb": "antiferromagnetic", "kind_of_order_is_decided_in_this_method": true, "net_moment_without_the_4f_moments_of_Pr_and_Tb_μB_per_formula_unit": 0.0, "site_moments_without_the_4f_moments_of_Pr_and_Tb_μB": {"Yb1": [0.73, -0.73], "Yb2": [0.73, -0.73], "S2": [0.03, -0.03], "S6": [0.03, -0.03]}, "list_of_orders": [{"order": "the ground state's order (spins opposed in half of the Yb1–Yb1 pairs at 3.95 Å, all at 3.97 Å, none of the Yb1–Yb2 pairs at 4.79 Å, none at 7.40 Å and all at 8.05 Å)", "energy_meV_per_magnetic_atom": -30}, {"order": "spins opposed in half of the Yb1–Yb1 pairs at 3.95 Å, all at 3.97 Å, none of the Yb1–Yb2 pairs at 4.79 Å, all at 7.40 Å and none at 8.05 Å", "energy_meV_per_magnetic_atom": -29}, {"order": "spins opposed in half of the Yb1–Yb1 pairs at 3.95 Å, all at 3.97 Å, all of the Yb1–Yb2 pairs at 4.79 Å, all at 7.40 Å and none at 8.05 Å", "energy_meV_per_magnetic_atom": -13.5}, {"order": "spins opposed in all of the Yb1–Yb1 pairs at 3.95 Å, none at 3.97 Å, all of the Yb1–Yb2 pairs at 4.79 Å, none at 7.40 Å and none at 8.05 Å", "energy_meV_per_magnetic_atom": -7.1}, {"order": "parallel spins", "energy_meV_per_magnetic_atom": 0}]}, "ground_state": {"method": "r²SCAN+rVV10", "program": "our DFT code", "energy_above_hull_meV_per_atom": 27}, "notes_on_the_results": {"notes": ["By their coarse meshes of k-points, the list's energies can be several meV off.", "The crystal's relaxation moved far from the starting structure.", "Four compounds that might be among its lowest competing phases went uncalculated, so the energy above the hull may be too low.", "Spins are opposed in half of the Yb1–Yb1 pairs at 3.95 Å and in all at 3.97 Å.", "This is the lowest state found from 26 collinear starts. The list's distances and energies, per Yb, are from rougher runs with fewer k-points, on the structure relaxed from parallel spins. With the two compared states relaxed and with the full k-points, this state lies 7.6 meV per Yb below parallel spins. The list leaves out further states, from −7.6 up.", "The list's differences are far larger than the final runs', so its states probably have other fillings of the orbitals, and those differences aren't couplings of the spins.", "A further run with spin–orbit coupling didn't finish.", "With an open 4f shell on Yb, the crystal may really have a gap: in our tests r²SCAN left none in NaYbS₂, to which HSE06 gave 2.2 eV."]}}